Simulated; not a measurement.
{"formula": "CuMnCrSe4", "space_group": "Imma", "property": "electric field gradients and quadrupole couplings", "method": {"name": "r²SCAN", "program": "dft", "known_error": "In our tests on 74 crystals, none a known magnet or with a U, 83 quadrupole couplings lay typically 10% from the measured ones, but small ones can be far off, and in four salts with nearly degenerate d orbitals Fe's Mössbauer splittings were mostly 1.6 to 3 times too large."}, "notes": ["The gradients are those of the magnetic state, whose order, uneven filling of the orbitals or slight distortion can give a site a gradient or an asymmetry that the structure's symmetry forbids.", "The remaining notes are on the crystal's structure and ground state.", "Without a U, r²SCAN can turn an insulating sulfide or selenide with moments into a metal, as r²SCAN did GaV₄S₈ in our tests, though most such metals had no gap in HSE06 either.", "r²SCAN can give a metal moments that are too large, or that the real one lacks, and can choose the wrong order."], "caution": "Some of these results are doubtful; see the notes after them.", "structure": {"cell": {"a": 7.415, "b": 7.343, "c": 10.34}, "sites": [["Cu", "4e", 0, 0.25, 0.6215], ["Mn", "4c", 0.25, 0.25, 0.25], ["Cr", "4a", 0, 0, 0], ["Se", "8h", 0, 0.0137, 0.2442], ["Se", "8i", 0.2331, 0.25, 0.0073]], "relaxed_in": "r²SCAN", "starting_structure": "a guess, made by putting other elements into another crystal's structure, and relaxing or resizing it with learned potentials"}, "values": {"sites": null}, "ground_state": {"method": "r²SCAN", "program": "dft", "energy_above_hull_meV_per_atom": 0, "magnetic_order": "ferromagnetic"}, "notes_on_the_results": {"notes": ["The gradients are for atoms at rest. Vzz is the tensor's principal value of largest size, in 10²¹ V/m², and η its asymmetry. C_Q is the size of eQVzz/h, for ⁶³Cu, which has spin 3/2 and Q = −220 mb (Stone, IAEA, INDC(NDS)-0833, 2021). A site's number counts its element's sites in the structure's order. None is given as a value, since a gradient at Cu didn't settle.", "The gradient at Cu didn't settle, since its Vzz of about +0.11 changes by 0.05 on a coarser mesh of k-points.", "Vzz at other sites: Mn −0.40, Cr −0.72, Se1 −7.86, Se2 +7.92.", "At another element's site that isn't called unsure, a coarser mesh of k-points may change the gradient by up to a quarter, or by 0.04 × 10²¹ V/m² where it is small."]}, "run_times": {"this_property": ["r²SCAN single point with electric field gradients, 2 runs (14 atoms, spin-polarised): 44 s (300 k-points) and 2.4 min (9×9×9 k-mesh) on 16 vCPUs (AMD EPYC)."]}}